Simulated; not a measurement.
{"formula": "Rh2Ge", "space_group": "Pnma", "property": "phonon-limited electrical resistivity", "method": {"name": "Harmonic phonons and their coupling to the electrons by linear response in r²SCAN, without spin–orbit coupling, and then the Boltzmann equation, whose result our own script scales to the converged plasma energy", "program": "dft", "known_error": "In our tests it gave 0.35 to 1.6 times the measured resistivities of 37 compounds, and typically 0.85 times."}, "notes": ["The mesh of phonons stands for a supercell 11 Å wide. The electrons' smearing of 0.4 eV, with which the phonons were calculated, can hide a weak charge-density wave. For the sums over the Fermi surface, the phonons and their coupling were interpolated onto a much denser mesh.", "The resistivity that is given without an axis is the inverse of the conductivity's mean over directions, the mean free path is a mean too, and the plasma energy a root mean square.", "The mean free path isn't scaled to the converged plasma energy, and its convergence with the mesh for the Fermi surface wasn't checked. With an eighth of the points on the mesh for the Fermi surface, the resistivity comes out within 1%, and the wire's differs by under 1%. The full mesh's density of states is within 3% of the converged one. The phonons' own mesh wasn't refined. At q = (0, 0, 0.5), q = (0, 0.5, 0.5), q = (0.5, 0, 0.5) and q = (0.5, 0.5, 0.5) in the reciprocal axes of the cell that is given, where a distortion would double the primitive cell, the phonons are merely interpolated, so an instability there could be missed.", "In our tests on 20 superconductors, λ in r²SCAN was typically 1.5 times the value inferred from experiment."], "caution": "Some of these results are doubtful; see the notes after them.", "structure": {"cell": {"a": 5.496, "b": 4.009, "c": 7.574}, "sites": [["Rh", "4c", 0.0301, 0.25, 0.2034], ["Rh", "4c", 0.1617, 0.25, 0.5695], ["Ge", "4c", 0.2151, 0.25, 0.8951]], "relaxed_in": "r²SCAN", "starting_structure": "a measured one from the Crystallography Open Database"}, "values": {"resistivity_300K_microohm_cm": 60, "resistivity_by_axis_300K_microohm_cm": {"a": 68, "b": 69, "c": 49}, "resistivity_rise_300K_percent_per_K": 0.36, "resistivity_77K_microohm_cm": 9.9, "resistivity_of_8nm_wire_along_best_of_three_axes_300K_microohm_cm": 61, "current_weighted_mean_free_path_300K_nm": 2.9, "drude_lifetime_300K_fs": 9.0, "electronic_thermal_conductivity_by_wiedemann_franz_300K_W_per_m_K": 12, "plasma_energy_eV": 3.0, "plasma_energy_by_axis_eV": {"a": 2.8, "b": 2.8, "c": 3.3}, "root_mean_square_fermi_speed_1e6_m_per_s": 0.24, "states_of_both_spins_at_fermi_level_per_eV_per_atom": 0.81, "electron_phonon_coupling_lambda": 0.48, "transport_electron_phonon_coupling": 0.48, "phonon_energy_below_which_half_of_the_transport_coupling_lies_meV": 16, "phonon_energy_below_which_half_of_the_resistivity_at_77K_lies_meV": 14}, "ground_state": {"method": "r²SCAN", "program": "dft", "energy_above_hull_meV_per_atom": 0, "magnetic_order": "none"}, "notes_on_the_results": {"notes": ["In μΩ cm, the resistivity is 1207 times the transport coupling, λ_tr, over the square of the plasma energy in eV, times 0.96 for how fully 300 K excites the phonons, and times 0.98 for the rest: the current favours the states that scatter least, and the bands change within kT of the Fermi level. The rise with temperature and the value at 77 K are by Ziman's formula, which at 77 K lay 10 to 80% above the full Boltzmann equation in our tests.", "The mean free path is so short that a real crystal's resistivity would begin to saturate, below the value given. The wire is a square one along c, the best of three directions at right angles, whose walls scatter every electron diffusely. Wires in other directions may differ: in our two tests on cubic metals, they gave up to 7% more in NiAl, and about twice as much in ReO₃."]}, "run_times": {"this_property": ["r²SCAN single point, 2 runs (12 atoms): 12 s (48 k-points) and 39 s (540 k-points) on 4 vCPUs (Intel Xeon).", "r²SCAN relaxation (12 atoms, 240 k-points, 2 steps): 5 s on 16 vCPUs (AMD EPYC).", "r²SCAN DFPT electron–phonon coupling with its ground state, Boltzmann resistivity and Eliashberg equations (12 atoms, 216 k-points, 8-point q-mesh, 4,096-point fine k- and q-mesh): 88 min on 60 vCPUs (Intel Xeon).", "Together these used 88 vCPU-hours."]}}